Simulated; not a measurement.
{"formula": "Cs3Bi2I6Cl3", "space_group": "P-3m1", "property": "an insulator's quasiparticle gap, with spin–orbit coupling", "method": {"name": "G₀W₀ with spin–orbit coupling, starting from the crystal as relaxed in r²SCAN+rVV10", "program": "dft", "run_in": "G₀W₀ with spin–orbit coupling", "as_run": ["G₀W₀ from r²SCAN, by the DFT code, on the structure that r²SCAN+rVV10 relaxed in the DFT code, with the screening's full dependence on frequency and without phonons. Each band edge is then moved as spin–orbit coupling moves it in r²SCAN."], "by_quantity": ["band gap, least direct gap: G₀W₀ from r²SCAN, plus r²SCAN's shift by spin–orbit coupling"], "in_general": "One step of many-body perturbation theory corrects the band edges, usually r²SCAN's. With elements beyond Ni, each then moves as spin–orbit coupling moves it in r²SCAN. Excitons and phonons are left out. On 23 heavy-atom crystals it missed measured gaps by 0.2 eV on average and 0.9 at worst, mostly too wide. Beyond those, CsF's was 0.8 too narrow. Copper's filled d levels make gaps about 1 eV too narrow, probably partly because our basis is incomplete. The DFT code calculates the quasiparticle levels, and r²SCAN's with and without the coupling. Our own scripts extrapolate the first in plane waves and k-points, interpolate them onto the crystal's denser bands, and add the coupling's effect.", "caveats": ["No parameter was fitted to measurement, but r²SCAN is G₀W₀'s usual start here because it came nearest to measured gaps in tests, which may have included this crystal."]}, "notes": ["G₀W₀ from r²SCAN, by the DFT code, on the structure that r²SCAN+rVV10 relaxed in the DFT code, with the screening's full dependence on frequency and without phonons. Each band edge is then moved as spin–orbit coupling moves it in r²SCAN."], "caution": "Some of these results are doubtful; see the notes after them.", "values": {"band_gap_by_G₀W₀_plus_r²SCAN's_shift_by_spin–orbit_coupling_in_eV": 2.75, "least_direct_gap_by_G₀W₀_plus_r²SCAN's_shift_by_spin–orbit_coupling_in_eV": 2.88, "excess_of_the_least_direct_gap_over_the_band_gap_by_G₀W₀_plus_r²SCAN's_shift_by_spin–orbit_coupling_in_eV": 0.14}, "structure": {"cell": {"a": 8.231, "c": 9.941}, "sites": [["Cs", "1a", 0, 0, 0], ["Cs", "2d", "1/3", "2/3", 0.3148], ["Bi", "2d", "1/3", "2/3", 0.8353], ["I", "6i", 0.163, 0.837, 0.67], ["Cl", "3e", 0.5, 0, 0]], "relaxed_in": "r²SCAN+rVV10", "starting_structure": "a calculated one, made by putting other elements into a structure from the Materials Project or the Crystallography Open Database and relaxing it with the learned potential PET-OMat"}, "notes_on_the_results": {"notes": ["Band gap in G₀W₀, with spin–orbit coupling: 2.75 eV, indirect, from a point near k = (0.18, 0.01, 0) to A. The least direct gap is 2.88 eV, at Γ. Here k is in the reciprocal axes of the conventional cell. Without the coupling the band gap is 3.44 eV. The steps and the error that follow are of that gap.", "In r²SCAN without rVV10, G₀W₀'s two edge states lie 2.31 eV apart. With bare exact exchange in place of r²SCAN's exchange and correlation they would lie 7.5 eV apart, so screening takes back 4.1 eV. The quasiparticles' weights Z are 0.78 at the top and 0.81 at the bottom.", "Convergence: 18 k-points, with the screening and the empty bands cut off at 100 eV, give an unconverged 3.30 eV. Extrapolating the mesh, from 8 and 18 points, changes that by 0.00 eV. Extrapolating the basis, by runs with harder PAW files and cutoffs of up to 260 eV on a coarser mesh, and by a remainder that is fitted to higher cutoffs in small cells, changes it by +0.15 eV. An edge lies between the mesh's points, where the correction is interpolated. The numerical error is about ±0.10 eV, mostly from interpolating between the mesh's k-points."], "on_the_method": {"caveats": ["An edge lies between the mesh's points, where the correction is interpolated. The numerical error is about ±0.10 eV, mostly from interpolating between the mesh's k-points."], "uncertainty_of_the_calculation": {"band gap": "0.1 eV"}}}, "run_times": {"this_calculation": ["G₀W₀@r²SCAN quasiparticle energies with their ground state, 2 runs (14 atoms): 34 s (2×2×2 k-mesh, 1,414 bands, 100 eV screening cutoff) and 55 s (1 k-point, 2,905 bands, 165 eV screening cutoff) on 16 vCPUs.", "G₀W₀@r²SCAN quasiparticle energies with their ground state, 2 runs (14 atoms): 37 s (18 k-points, 1,414 bands, 100 eV screening cutoff) and 1.9 min (1 k-point, 5,650 bands, 260 eV screening cutoff) on 60 vCPUs (AMD EPYC).", "G₀W₀@r²SCAN quasiparticle energies with their ground state, 2 runs (14 atoms, 1 k-point): 14 s (1,414 bands, 100 eV screening cutoff) and 54 s (1,523 bands, 105 eV screening cutoff) on 4 vCPUs (AMD EPYC).", "r²SCAN+rVV10 single point with band energies, 2 runs (14 atoms, 18 k-points): 7 s (bands at 2 k-points) and 8 s (bands at 4 k-points) on 4 vCPUs (AMD EPYC).", "r²SCAN single point, 2 runs (14 atoms): 7 s (18 k-points) and 14 s (100 k-points) on 4 vCPUs (AMD EPYC).", "r²SCAN single point with band energies (14 atoms, 18 k-points, bands at 50 k-points): 16 s on 16 vCPUs (Intel Xeon).", "r²SCAN single point with band energies, 3 runs (14 atoms, 18 k-points): from 7 s (bands at 1 k-point) to 15 s (bands at 19 k-points) on 4 vCPUs (AMD EPYC), summing to 35 s.", "r²SCAN+SOC single point with band energies (14 atoms, 18 k-points, with a search for the band edges over many further k-points): 19 s on 16 vCPUs (AMD EPYC).", "Together these used 3.2 vCPU-hours."]}}